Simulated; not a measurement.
{"formula": "Cs8Ga11Cl", "space_group": "R-3c", "property": "relaxed structure and formation energy", "method": {"name": "r²SCAN", "program": "dft", "known_error": "On alloys and other crystals with few anions or none in our tests, it missed measured formation enthalpies by 0.05 eV per atom and volumes by 1.5% on average. Its competing phases and elements may have used any of our builds. Put on one zero, their energies agreed within 0.13 meV per atom in nine of ten, but about one magnetic run in fifty ended in another state."}, "notes": ["A learned potential took the relaxation's first steps, and DFT finished it. No distortion of lower symmetry was looked for, except any that an order of spins or orbitals brings, so the crystal may be unstable against one.", "The hull is built from a list of measured and predicted phases of these elements, in the same method. Most of those were relaxed by a learned potential and then loosely by DFT, which in a few left the potential's cell as it was.", "A label such as Cs1 counts that element's sites, in the structure's order.", "The formation energy is relative to bcc Cs, α-Ga and Cl₂ molecules.", "Our list of phases has no other structure of this formula, so none was compared.", "The gap in r²SCAN is typically 20 to 30% too narrow, by our tests."], "values": {"formation_energy_eV_per_atom": -0.443, "energy_above_hull_meV_per_atom": 0, "cohesive_energy_eV_per_atom": 2.34, "band_gap_eV": 1.11, "gap_is_direct": false, "least_direct_gap_eV": 1.17, "density_g_per_cm3": 4.21, "volume_Å3_per_atom": 36.77, "magnetic_order": "none", "dimensions_of_bonding": 3, "is_polar": false, "nearest_neighbours_Å": {"Ga–Ga": 2.62, "Cs–Cl": 3.51}, "neighbours": {"Cs1": "1 Cl at 3.77 Å", "Cs2": "1 Cl at 3.51 Å", "Ga1": "6 Ga (3 at 2.65 and 3 at 2.88 Å)", "Ga2": "6 Ga (2 at 2.62, 2 at 2.63 and 2 at 2.88 Å)", "Ga3": "4 Ga at 2.62 to 2.71 Å", "Cl": "8 Cs (6 at 3.51 and 2 at 3.77 Å) [ClCs₈ cube]"}, "shortest_distances_of_other_pairs_Å": {"Cs–Ga": 3.72}, "lowest_mixture_of_other_formulas": [{"formula": "Cs8Ga11", "space_group": "R-3c", "share_of_atoms": 0.731, "formation_energy_eV_per_atom": -0.223, "structure_is_from": "the Materials Project"}, {"formula": "CsGa3", "space_group": "I-4m2", "share_of_atoms": 0.169, "formation_energy_eV_per_atom": -0.226, "structure_is_from": "the Materials Project"}, {"formula": "CsCl", "space_group": "Pm-3m", "share_of_atoms": 0.1, "formation_energy_eV_per_atom": -2.248, "structure_is_from": "the Materials Project"}], "energy_above_that_mixture_meV_per_atom": -18}, "structure": {"cell": {"a": 10.023, "c": 50.718}, "sites": [["Cs", "12c", 0, 0, 0.0743], ["Cs", "36f", 0.0277, 0.4058, 0.3107], ["Ga", "12c", 0, 0, 0.2064], ["Ga", "18e", 0.1848, 0, 0.25], ["Ga", "36f", 0.0013, 0.2506, 0.7233], ["Cl", "6b", 0, 0, 0]], "relaxed_in": "r²SCAN", "before_relaxation": {"source": "a calculated one from the Materials Project", "space_group": "R-3c", "cell": {"a": 10.167, "c": 51.287}, "sites": [["Cs", "12c", 0, 0, 0.0745], ["Cs", "36f", 0.0287, 0.409, 0.3107], ["Ga", "12c", 0, 0, 0.2056], ["Ga", "18e", 0.1878, 0, 0.25], ["Ga", "36f", 0.0009, 0.2521, 0.7229], ["Cl", "6b", 0, 0, 0]]}}, "notes_on_the_results": {"notes": ["The strongest bonds, judged by their lengths, form a three-dimensional network only if contacts that aren't among the listed neighbours are counted too, of which the shortest is Cs–Ga at 3.72 Å.", "The relaxed crystal is itself among the listed phases, one from the Materials Project, and the Materials Project or the COD lists a sample in its space group.", "No moments survive from a start with parallel spins.", "The band gap is indirect, from the zone-boundary point k = (0, 0, 1.5) to the zone-boundary point k = (0, 0.5, 1). The least direct gap lies at the zone-boundary point k = (0, 0.5, 1). Here k is in the reciprocal axes of the conventional cell."]}, "run_times": {"relaxation_and_ground_state": ["The learned potential PET-MAD, first guess at the structure, which DFT may not use (40 atoms): 12 s on 4 vCPUs (AMD EPYC).", "r²SCAN single point (40 atoms, 16 k-points, spin-polarised): 18 s on 16 vCPUs (AMD EPYC).", "r²SCAN relaxation, 2 runs (40 atoms): 19 s (32 k-points, 2 steps) and 29 s (16 k-points, 8 steps) on 16 vCPUs (AMD EPYC).", "r²SCAN single point with band energies, 2 runs (40 atoms, 16 k-points): 18 s (bands at 8 k-points) and 21 s (bands at 10 k-points) on 16 vCPUs (AMD EPYC).", "Together these used 29 vCPU-minutes."]}}